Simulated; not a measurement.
{"formula": "Mo3Ge", "space_group": "Pm-3n", "property": "barrier to an atom's migration", "of": {"atom": "Mo", "mechanism": "vacancy", "path": "the easiest that leads in all three directions"}, "method": {"name": "r²SCAN in a supercell, on paths from nudged elastic bands in the learned potential PET-MAD", "program": "The DFT code, with UPET 0.3.1 and ASE 3.30 for the paths"}, "notes": ["The barrier is the least energy, above the lowest form of one isolated vacancy, at which the hops that were found join into one network in three directions. The energy to make the vacancy, its binding to other defects, and zero-point motion are left out.", "The supercell has 64 atoms and repeats every 9.9 Å, with the crystal's lattice held. The vacancy is neutral, since the crystal is a metal.", "The potential's own figures and the size corrections come from structures that the learned potential PET-MAD relaxed and DFT didn't. The potential was trained on r²SCAN.", "Only hops between Mo's own sites were tried, though in an alloy a path through another element's may be lower.", "Each energy has its own size correction, for the strain between the defect and its periodic copies, which the potential finds in a cell of 256 atoms.", "The search follows a limited number of forms and hops, and can miss a lower path.", "Fixed settings of the search for hops, unless a run says otherwise: BFGS relaxes the defect's forms to 0.015 eV/Å or for 150 steps, whichever comes first. Each hop is first relaxed halfway along, in up to 5 of the roomiest ways past the atoms in between. Only hops that may bear on a barrier, and a few more, get a band, by one of those ways. Another way gets one only if its middle lies below that band's top, so a lower way can be missed. A band starts with 5 to 9 images between its ends, and has springs of 1 eV/Å² and the improved tangent. FIRE moves it to 0.3 eV/Å or for 25 steps, and then, with its top image climbing and looser limits for the others, to 0.04 eV/Å or for 80 steps. A band that passes a resting place is split there. A top image that hasn't settled is then moved on its own, by BFGS. A hop is given up if its ends relax to other places, if over 0.12 eV/Å is left on its top image, or if an atom jumps over 2.2 Å between images. In a larger cell BFGS relaxes each form and saddle to 0.01 eV/Å or for 110 steps, with a saddle kept from moving along its band. Any band still running 120 minutes into the search is stopped, and so is any relaxation at 180 minutes.", "Fixed settings of DFT's correction of a hop: it takes up to 10 quasi-Newton steps, which start from the potential's force constants and move no atom over 0.2 Å. They end once the next is predicted to change the energy by under 0.02 eV, or 0.06 after the last that is allowed, and that change is added. A saddle whose first forces reach 0.15 eV/Å (rms) is also tested by a step off it, if any step is left."], "structure": {"cell": {"a": 4.934}, "sites": [["Mo", "6c", 0.25, 0, 0.5], ["Ge", "2a", 0, 0, 0]], "relaxed_in": "r²SCAN", "starting_structure": "a calculated one from the Materials Project"}, "values": {"barrier_in_all_three_directions_eV": 3.22, "hops_calculated_in_DFT": [{"between": "two Mo sites", "length_Å": 3.02, "direction": "along ⟨211⟩", "saddle_above_the_lowest_form_eV": 3.22}], "neighbours_of_the_moving_atom": {"at_the_limiting_saddle": "3 Mo at 2.47 to 2.60 Å and 2 Ge at 2.49 Å", "nearest_other_atom_there": "Mo at 3.09 Å", "nearest_Mo_there_had_they_not_moved": "2.42 to 2.46 Å", "nearest_Mo_when_it_is_on_its_lattice_site": "2 at 2.47 Å"}, "size_correction_in_the_barrier_eV": 0.07, "by_the_learned_potential_alone": {"barrier_in_all_three_directions_eV": 2.94, "energies_along_the_limiting_hop_without_size_correction_eV": [0.0, 0.85, 2.27, 2.87, 2.23, 0.69, 0.02], "limiting_hop_bows_by_Å": 0.2}}, "ground_state": {"method": "r²SCAN", "program": "dft", "energy_above_hull_meV_per_atom": 0, "magnetic_order": "none"}, "notes_on_the_results": {"notes": ["On the potential's vacancy and saddle, r²SCAN found forces of 0.12 eV/Å (rms). Relaxing them in r²SCAN moved atoms by up to 0.04 Å. That took 1 step for the vacancy and 1 step for the saddle.", "Of 2 candidate hops, the potential has a finished band for each. With no correction for the cell's size, it has the limiting hop's top at 2.87 eV. The lowest hop that this calculation left to the potential is one of 2.47 Å along ⟨100⟩, with its top at 1.71 eV.", "The easiest path, which crosses the crystal along ⟨100⟩, or along a like direction in a separate row, takes 1.70 eV, by a calculation that rests partly on structures which only the potential relaxed.", "In the supercell the potential has 1.71 eV for the saddle that limits its own easiest path, and on the same structures, with no atom moved, a second potential, PET-OMat, has 1.73 eV."]}, "run_times": {"this_property": ["The learned potential PET-MAD, relaxations and nudged elastic bands for a vacancy's hops, then single points of the smaller cell in PET-OMat (63 atoms, at least 2 paths, minima and saddles relaxed again with 255 atoms): 78 s on 16 vCPUs (AMD EPYC).", "The learned potential PET-MAD, finite-difference Hessian to precondition DFT's steps, 2 runs (63 atoms): 55 to 68 s each on 4 vCPUs (AMD EPYC).", "r²SCAN single point, 5 runs (63 atoms, 54 k-points): 60 s to 1.7 min each on 16 vCPUs (AMD EPYC), summing to 7.0 min.", "Together these used 2.4 vCPU-hours."]}}